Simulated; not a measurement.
{"formula": "NbC", "space_group": "Fm-3m", "property": "sound speeds, the Debye temperature, and rough estimates of the thermal conductivity", "method": {"name": "Christoffel's equation for sound, starting from the crystal as relaxed in AM05", "program": "VASP 6.6.1", "run_in": "AM05", "by_quantity": ["Debye temperature, longitudinal speed of sound, transverse speed of sound: AM05, from the elastic constants"], "in_general": "The elastic constants, from strained cells in the ground state's own method, give the speeds and the Debye temperature. Cahill's model gives the conductivity of a glass, and Slack's formula a rough one for the crystal, with no scattering calculated and the anharmonicity guessed from Poisson's ratio. In our test on 51 measured crystals, with r²SCAN's elastic constants, Slack's was typically off by a factor of 2.6, either way. The ground state's own program gives the stresses. Our own scripts fit the elastic constants to them, and apply the published formulas."}, "values": {"longitudinal_sound_speed_of_a_polycrystal_in_km/s": 8.81, "shear_sound_speed_of_a_polycrystal_in_km/s": 5.25, "Debye_mean_of_the_sound_speeds_in_km/s": 5.78, "highest_sound_speed_in_any_direction_in_km/s": 9.56, "lowest_sound_speed_in_any_direction_in_km/s": 4.72, "acoustic_impedance_of_a_polycrystal_in_MRayl": 70.0, "Debye_temperature_from_the_elastic_constants_in_K": 774, "least_lattice_thermal_conductivity_at_300_K_by_Cahill's_model_in_W/(m_K)": 1.53, "lattice_thermal_conductivity_at_300_K_by_Slack's_formula_in_W/(m_K)": null}, "structure": {"cell": {"a": 4.443}, "sites": [["Nb", "4a", 0, 0, 0], ["C", "4b", 0.5, 0.5, 0.5]], "relaxed_in": "AM05", "starting_structure": "a measured one from the Crystallography Open Database"}, "notes_on_the_results": {"notes": ["Sound, from the elastic constants by VASP's AM05: in a polycrystal 8.81 km/s lengthwise and 5.25 in shear, from a bulk modulus of 324 GPa, a shear modulus of 219 GPa and a density of 7.95 g/cm³. Its acoustic impedance is 70.0 MRayl.", "The three waves' speeds in km/s are 9.56, 4.72 and 4.72 along a. Over all directions they range from 4.72 to 9.56.", "Debye temperature: 774 K, from a mean speed of 5.78 km/s, which is over the single crystal's directions and weights the slowest waves most.", "Cahill's model gives 1.53 W/(m K) at 300 K for the conductivity that its lattice would have as a glass, which is roughly the least that it could have.", "In AM05 it is a metal, whose electrons carry and scatter heat, so Slack's estimate is left out."]}, "run_times": {"this_calculation": ["The learned potential PET-OMat, finite-difference Hessian to precondition DFT's relaxation, 2 runs (2 atoms): 1 s each on 4 vCPUs (AMD EPYC).", "VASP, AM05 relaxation in a fixed cell for the elastic constants, 2 runs (2 atoms, 26×26×26 k-mesh, 1 step): 93 s to 1.8 min each on 16 vCPUs.", "Together these used 53 vCPU-minutes."]}}